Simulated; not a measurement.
{"formula": "Ag3VS4", "space_group": "P-43m", "property": "Pockels effect", "method": {"name": "r²SCAN perturbation theory for χ⁽²⁾, the Raman tensors and the Born charges, and r²SCAN+rVV10 finite displacements for the vibrations at Γ, in a clamped cell at 0 K and at low optical frequency", "program": "The DFT code, with our own scripts for combining those by Veithen, Gonze and Ghosez's formula", "known_error": "In our tests on three crystals whose gaps in r²SCAN are under 1.5 eV, CdSe's r was 0.9 times the measured one, GaAs's 1.4 times, and CuCl's had the wrong sign."}, "notes": ["r is in Voigt's notation, with x, y and z along a, b and c. Symmetry gives the entries that aren't listed, and all change sign in the inverted crystal.", "Each largest value is over all polarisations of the light and directions of the field. The field's sense, which isn't given, is the one that makes r positive, and its parts' signs follow that.", "A field E changes the refractive index n by −n³rE/2.", "A direction in square brackets is a lattice vector's.", "The remaining notes are on the crystal's structure and ground state.", "r²SCAN+rVV10 puts Cu's and Ag's filled d levels too high, so such a compound's gap is typically 0.6 to 1.1 eV too narrow, and can close."], "structure": {"cell": {"a": 5.922}, "sites": [["Ag", "3c", 0, 0.5, 0.5], ["V", "1b", 0.5, 0.5, 0.5], ["S", "4e", 0.2817, 0.2817, 0.2817]], "relaxed_in": "r²SCAN+rVV10", "starting_structure": "a calculated one, made by putting other elements into a structure from the Materials Project or the Crystallography Open Database and relaxing it with the learned potential PET-OMat"}, "values": {"largest_r_pm_per_V": 0.44, "largest_n3r_pm_per_V": 5.61, "largest_n3r_over_the_permittivity_along_the_field_pm_per_V": 0.94, "of_the_largest_r": {"light_polarised": "along [111]", "field": "along [111]", "electrons_part_pm_per_V": 0.35, "ions_part_pm_per_V": 0.09, "clamped_permittivity_along_the_field": 5.94, "vibrations_that_give_most": [{"frequency_cm-1": 145, "part_pm_per_V": 0.53, "kinetic_energy": "37% on S, 33% on V and 30% on Ag"}, {"frequency_cm-1": 393, "part_pm_per_V": -0.34, "kinetic_energy": "54% on V and 45% on S"}, {"frequency_cm-1": 107, "part_pm_per_V": -0.12, "kinetic_energy": "95% on Ag"}]}, "r_pm_per_V": {"r41": -0.38}, "electrons_parts_pm_per_V": {"r41": -0.3}, "ions_parts_pm_per_V": {"r41": -0.08}, "refractive_index": 2.34}, "ground_state": {"method": "r²SCAN+rVV10", "program": "dft", "energy_above_hull_meV_per_atom": 58, "magnetic_order": "none"}, "notes_on_the_results": {"notes": ["The electrons' response keeps r²SCAN's own gap, which is about 0.9 eV on its k-mesh, though a mesh can miss the band edges. The cell is clamped, as above its acoustic resonances, so the part that a piezoelectric strain adds is left out.", "The product n³r is largest for about the same light and field as r.", "The ratio of n³r to the clamped permittivity along the field is largest for about the same light and field as r.", "The remaining notes are on the crystal's structure and ground state.", "The crystal lies 58 meV per atom above another structure of this formula, one from our own calculations in space group Pmn2_1."]}, "run_times": {"this_property": ["r²SCAN DFPT Raman tensors and χ⁽²⁾ with their ground state (8 atoms, 4×4×4 k-mesh, 5×5×5 k-mesh for the density and further k-points of its own for the field's response): 39 s on 16 vCPUs (Intel Xeon).", "r²SCAN+rVV10 finite-difference Γ-point phonons with their ground state (8 atoms, 108 k-points): 33 s on 16 vCPUs (Intel Xeon).", "r²SCAN DFPT permittivity and Born charges with their ground state (8 atoms, 108 k-points, further k-points of its own for the field's response): 45 s on 4 vCPUs (Intel Xeon).", "Together these used 22 vCPU-minutes."]}}